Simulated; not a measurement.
{"formula": "LuCuW2O8", "space_group": "P2/c", "property": "relaxed structure and formation energy", "method": {"name": "r²SCAN", "program": "our DFT code", "known_error": "On oxides and halides in our tests, it missed measured formation enthalpies by 0.07 eV per atom and volumes by 1% on average. Its competing phases and elements may have used any of our builds. Put on one zero, their energies agreed within 0.13 meV per atom in nine of ten, but about one magnetic run in fifty ended in another state."}, "notes": ["A learned potential took the relaxation's first steps, and DFT finished it. No distortion of lower symmetry was looked for, except any that an order of spins or orbitals brings, so the crystal may be unstable against one.", "The values with spin–orbit coupling rest on a further run, with no atom moved. All the others leave it out. In our tests on six compounds, our DFT code and VASP differed by 0.01 eV per atom on average in the coupling's effect on the formation energy.", "The hull is built from a list of measured and predicted phases of these elements, in the same method. Most of those were relaxed by a learned potential and then loosely by DFT, which in a few left the potential's cell as it was.", "In our tests the cohesive energies of 22 transition metals missed by 0.4 eV per atom on average, and a compound carries its elements' errors in proportion.", "A label such as O1 counts that element's sites, in the structure's order.", "Our list of phases has no other structure of this formula, so none was compared.", "r²SCAN binds monovalent Cu in oxides too weakly against divalent Cu and the metal, by about 0.1 eV for each Cu atom in our test against measurement. So it makes Cu₂O unstable against CuO and Cu, though the real one is stable.", "r²SCAN puts Cu's and Ag's filled d levels too high, so such a compound's gap is typically 0.8 to 1.5 eV too narrow, and can close."], "values": {"formation_energy_eV_per_atom": -2.45, "energy_above_hull_meV_per_atom": 5, "cohesive_energy_eV_per_atom": 6.36, "band_gap_eV": 1.11, "gap_is_direct": false, "least_direct_gap_eV": 1.25, "density_g_per_cm3": 8.51, "volume_Å3_per_atom": 11.94, "magnetic_order": "none", "formation_energy_with_spin_orbit_eV_per_atom": -2.439, "band_gap_with_spin_orbit_eV": 1.08, "least_direct_gap_with_spin_orbit_eV": 1.2, "dimensions_of_bonding": 3, "is_polar": false, "nearest_neighbours_Å": {"W–O": 1.79, "Cu–O": 2.06, "Lu–O": 2.18}, "neighbours": {"Lu": "6 O (2 at 2.18, 2 at 2.19 and 2 at 2.29 Å) [LuO₆ octahedron, angles 75 to 111°]", "Cu": "6 O (2 at 2.06, 2 at 2.08 and 2 at 2.55 Å) [CuO₆ octahedron, uneven bonds, angles 75 to 112°]", "W": "6 O at 1.79 to 2.23 Å [WO₆ octahedron, uneven bonds, angles 73 to 103°]", "O1": "2 W at 1.86 and 2.23 Å and 1 Cu at 2.08 Å", "O2": "1 W at 1.79 Å, 1 Lu at 2.19 Å and 1 Cu at 2.55 Å", "O3": "1 W at 1.80 Å, 1 Cu at 2.06 Å and 1 Lu at 2.29 Å", "O4": "2 W at 1.97 and 2.08 Å and 1 Lu at 2.18 Å"}, "shortest_distances_of_other_pairs_Å": {"W–W": 3.24, "Lu–Cu": 3.38, "Cu–W": 3.39, "Lu–W": 3.62}, "lowest_mixture_of_other_formulas": [{"formula": "Lu2W3O12", "space_group": "C2/c", "share_of_atoms": 0.708, "formation_energy_eV_per_atom": -2.831, "structure_is_from": "the Materials Project"}, {"formula": "WO3", "space_group": "Pbcn", "share_of_atoms": 0.167, "formation_energy_eV_per_atom": -2.313, "structure_is_from": "the Materials Project"}, {"formula": "CuO", "space_group": "C2/c", "share_of_atoms": 0.083, "formation_energy_eV_per_atom": -0.771, "structure_is_from": "the Materials Project"}, {"formula": "Cu", "share_of_atoms": 0.042}], "energy_above_that_mixture_meV_per_atom": 5}, "measured": ["Measured at an unlisted temperature: a = 5.008 Å, b = 5.821 Å, c = 10.870 Å and β = 114.44° (Müller-Buschbaum and Gressling, Journal of Alloys and Compounds, 1993; COD 2002632). The relaxed volume is 0.7% smaller. In the measured cell, the relaxed fractional coordinates put every atom within 0.09 Å of its measured place.", "Measured: volume 12.02 Å³/atom (diffraction)."], "structure": {"cell": {"a": 4.976, "b": 5.868, "c": 10.822, "beta": 114.97}, "sites": [["Lu", "2e", 0, 0.1796, 0.25], ["Cu", "2f", 0.5, 0.7891, 0.25], ["W", "4g", 0.2358, 0.3228, 0.986], ["O", "4g", 0.1569, 0.4081, 0.6125], ["O", "4g", 0.2179, 0.135, 0.1132], ["O", "4g", 0.2714, 0.1303, 0.8645], ["O", "4g", 0.3413, 0.3891, 0.4031]], "relaxed_in": "r²SCAN", "before_relaxation": {"source": "a measured one from the Crystallography Open Database", "space_group": "P2/c", "cell": {"a": 5.008, "b": 5.821, "c": 10.87, "beta": 114.44}, "sites": [["Lu", "2e", 0, 0.1932, 0.25], ["Cu", "2f", 0.5, 0.7781, 0.25], ["W", "4g", 0.237, 0.3202, 0.9864], ["O", "4g", 0.142, 0.414, 0.611], ["O", "4g", 0.212, 0.133, 0.111], ["O", "4g", 0.266, 0.121, 0.869], ["O", "4g", 0.348, 0.391, 0.407]]}}, "notes_on_the_results": {"notes": ["Through its 6 O, Lu shares edges with 2 Cu, and corners with 8 W. Through its 6 O, Cu shares edges with 2 Lu, and corners with 8 W. Through its 6 O, W shares edges with 2 W, and corners with 4 Lu and 4 Cu.", "The formation energy is relative to hcp Lu (ferromagnetic in r²SCAN, unlike the real metal; the moments lower that metal by about 25 meV per Lu atom), fcc Cu, bcc W and O₂ molecules.", "The relaxed crystal is itself among the listed phases, one from the Materials Project, and the Materials Project or the COD lists a sample in its space group.", "No lower state came from starting with parallel or opposed spins.", "The band gap is indirect, from the zone-boundary point k = (0.5, 0.5, 0) to a point near k = (0.08, 0.5, 0.08). The least direct gap lies at a point near k = (0.26, 0.5, 0.13). Here k is in the reciprocal axes of the conventional cell."]}, "run_times": {"relaxation_and_ground_state": ["The learned potential PET-MAD, first guess at the structure, which DFT may not use (24 atoms): 19 s on 4 vCPUs (AMD EPYC).", "Our DFT code, r²SCAN single point, 5 runs (24 atoms): from 6 s (24 k-points) to 41 s (140 k-points) on 4 vCPUs, summing to 1.7 min.", "Our DFT code, r²SCAN relaxation (24 atoms, 36 k-points, 7 steps): 13 s on 16 vCPUs (AMD EPYC).", "Our DFT code, r²SCAN single point with band energies, 3 runs (24 atoms, 36 k-points): from 24 s (bands at 20 k-points) to 36 s (bands at 95 k-points) on 4 vCPUs, summing to 89 s.", "Our DFT code, r²SCAN+SOC single point with band energies (24 atoms, 24 k-points, bands at 16 k-points): 3 s on one H100 GPU.", "Together these used 18 vCPU-minutes and 3 s of an H100."]}}